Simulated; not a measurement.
{"formula": "Mg2PdAl", "space_group": "P6_3/mmc", "property": "electric field gradients and quadrupole couplings", "method": {"name": "r²SCAN", "program": "our DFT code", "known_error": "In our tests on 74 crystals, 83 quadrupole couplings of various elements lay typically 10% from the measured ones, and within 25% four times in five, though small ones can be far off."}, "notes": ["The gradients are for atoms at rest. Vzz is the tensor's principal value of largest size. A coupling is the size of eQVzz/h, for the isotope's tabulated quadrupole moment Q (Stone, IAEA, INDC(NDS)-0833, 2021).", "The gradient at Pd is what is left of large parts that cancel. In our repeats of gradients over 0.3 × 10²¹ V/m² that passed our other checks, our DFT code's and VASP's sizes differed by over a quarter at 3 of 36 sites of Pd and 12 of 55 of Pt."], "caution": "Some of these results are doubtful; see the notes after them.", "values": {"sites": {"Mg": {"Vzz_1e21_V_per_m2": -0.54, "asymmetry": 0.0, "isotope": "25Mg", "quadrupole_coupling_size_MHz": 2.62, "highest_NQR_line_MHz": 0.785}, "Pd": {"Vzz_1e21_V_per_m2": -1.79, "asymmetry": 0.0, "isotope": "105Pd", "quadrupole_coupling_size_MHz": 28.5, "highest_NQR_line_MHz": 8.55}, "Al": {"Vzz_1e21_V_per_m2": 4.5, "asymmetry": 0.0, "Vzz_axis": "along c", "isotope": "27Al", "quadrupole_coupling_size_MHz": 15.9, "highest_NQR_line_MHz": 4.78}}}, "structure": {"cell": {"a": 4.382, "c": 8.664}, "sites": [["Mg", "4f", "1/3", "2/3", 0.5816], ["Pd", "2c", "1/3", "2/3", 0.25], ["Al", "2b", 0, 0, 0.25]], "relaxed_in": "r²SCAN", "starting_structure": "a calculated one from the Open Quantum Materials Database"}, "ground_state": {"method": "r²SCAN", "program": "our DFT code", "energy_above_hull_meV_per_atom": 3, "magnetic_order": "none"}, "notes_on_the_results": {"notes": ["By Löwdin's projections, Al's p orbital along the axis of Vzz holds 0.88 electrons, and the two across it 1.07 each on average. These counts move charge from anions to cations, so they compare only between sites with like neighbours, and to about 0.03 electron. In our tests an imbalance of under 0.2 electron followed the gradient poorly.", "At Mg and Pd, a coarser mesh of k-points may change the gradient by up to a quarter, or by 0.04 × 10²¹ V/m² where it is small."]}, "run_times": {"this_property": ["Our DFT code, r²SCAN single point with electric field gradients (8 atoms, 3,610 k-points): 9 s on 16 vCPUs (AMD EPYC).", "Our DFT code, r²SCAN single point with electric field gradients (8 atoms, 1,800 k-points): 18 s on 4 vCPUs (AMD EPYC).", "Our DFT code, r²SCAN single point (8 atoms, 726 k-points): 10 s on 4 vCPUs (AMD EPYC).", "Together these used 4.3 vCPU-minutes."]}}